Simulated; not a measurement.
{"reaction": "AlMe2(SiH3) → AlMe(SiH3) + Me", "what": "Loss of Me from dimethyl(silyl)aluminium as a radical, in the gas", "ligands": {"Me": "methyl", "SiH3": "silyl"}, "about": "Each species is calculated as one uncharged molecule in vacuum, in its lowest form found, whatever its form in a real solid, liquid or vapour. Molecules are chosen to fill series, and some have never been made.", "series": ["Loss of Me from MMe2(SiH3) as a radical, in the gas", "Loss of X from Al(SiH3)X2 as a radical, in the gas", "Loss of Me from AlMe2Z as a radical, in the gas"], "method": {"program": "The DFT code, in Gaussian basis sets, with all electrons and scalar relativity (X2C).", "structures": "Shapes, conformers and spins were searched with the learned potential OrbMol-v2. The lowest few of each spin were then relaxed in PBE0-D3(BJ), which also gave the harmonic vibrations. That used x2c-TZVPPall on C and H, and the energies' basis on other atoms.", "energies": "Single points on those structures, each with a search for lower electronic states, in x2c-TZVPPall (quadruple zeta from K on) with added diffuse functions, and with no counterpoise correction. Open shells are unrestricted, and so is a singlet where that lowers it. Each species has the spin that is lowest in ωB97M-V, which is the main method. ωB97M(2) is a double hybrid.", "CCSD(T)": "On restricted Hartree–Fock orbitals, in x2c-TZVPPall, plus MP2's change on going to x2c-QZVPPall with added diffuse functions. Hf to Hg instead have cc-pwCVTZ-PP and cc-pwCVQZ-PP, with core potentials. The valence is correlated, with any shells just under it, and the rest is frozen. It isn't extrapolated to a complete basis.", "thermal_terms": "An ideal gas at 1 bar, of rigid rotors with PBE0-D3(BJ)'s unscaled harmonic vibrations. The entropy of modes under about 100 cm⁻¹ is damped by Grimme's formula. Only one conformer counts, so entropies and free energies of floppy molecules are rough. All the methods share these terms, and the spin–orbit shift.", "charges_and_bond_orders": "Intrinsic charges and spin populations come from the DFT code's own form of intrinsic atomic orbitals, and bond orders are Wiberg–Mayer indices in similar orbitals.", "spin_orbit_coupling": "Only degenerate radicals' first-order lowering is counted, from their PBE0 orbitals, or for a free atom from the DFT code's built-in PBE atom."}, "check_against_measurements": "This reaction counts as unchecked, as the check had too few cases like it. On 36 measured main-group bond enthalpies (nearly all to H, halogens or alkyls, and none of them to Ga or In), ωB97M-V is off by a mean of 10 kJ/mol (3.1%), and passes the marks that were set beforehand.", "check_of_the_search": "Of 139 random reactions that were searched again, with 2.5 times the effort and other random starts, 0 of 263 species and 2 of 32 saddles came out over 4 kJ/mol lower. The largest fall in a barrier was 41 kJ/mol (13%). The reaction enthalpies moved by a mean of 0.1 kJ/mol (0.04%). That leaves out 1 whose repeat hadn't ended.", "products_less_reactants": {"enthalpy_at_298_K_kJ_per_mol": {"ωB97M-V": 346.3, "PBE0-D3(BJ)": 324.0, "r²SCAN-D4": 311.8, "ωB97M(2)": 343.6, "CCSD(T)": 335.9}, "agreement": "The 5 values agree on its sign. They span 34 kJ/mol, or 10% of ωB97M-V's.", "its_parts_kJ_per_mol": {"ωB97M-V electronic energy": 358.8, "spin–orbit shift": 0.0, "PBE0-D3(BJ) zero-point energy": -16.2, "heating to 298 K": 3.7}, "PBE0-D3(BJ)_entropy_at_298_K_J_per_mol_K": 154, "ωB97M-V_Gibbs_energy_at_1_bar_kJ_per_mol": {"298 K": 300, "500 K": 268, "700 K": 235}, "D3(BJ)_dispersion's_part_of_PBE0's_value_kJ_per_mol": 4.4}, "the_broken_bond_in_PBE0-D3(BJ)": {"ligand": "Me", "distances_Å": {"Al–C": 1.956}, "bond_order": 0.85, "relaxed_force_constant_N_per_m": 225, "ligand's_intrinsic_charge_e": -0.37, "ligand's_Bader_charge_e": -0.76, "electronic_energy_to_part_the_unrelaxed_fragments_kJ_per_mol": 376, "their_relaxation_afterwards_kJ_per_mol": {"the rest": -2, "the ligand": -39}}, "ceilings_on_the_rate": {"method": "A rough ceiling, as no path was searched: the equilibrium constant, times the rate at which the two products would rejoin if every collision of hard spheres 5 Å across did so, and at most kT/h. A barrier to rejoining, a change of spin or the need to line up makes the real rate lower, perhaps by powers of ten. It's the forward rate alone, in the high-pressure limit, so a small molecule at a reactor's pressure can be far slower, and a surface far faster. The rates aren't checked against measurements, and an error of 10 kJ/mol changes one 8-fold at 300 °C. The methods share their entropies, whose error can be tenfold too, and isn't in the spread.", "200 °C": {"log10_of_the_rate_per_s": {"ωB97M-V": -20.0, "PBE0-D3(BJ)": -17.5, "r²SCAN-D4": -16.2, "ωB97M(2)": -19.7, "CCSD(T)": -18.8}, "spread_across_methods_in_powers_of_ten": 3.8, "in_ωB97M-V": {"set_by": "the products' parting", "ΔH_kJ_per_mol": 346, "log10_of_the_prefactor_of_exp(−ΔH/RT)_per_s": 18.2}}, "300 °C": {"log10_of_the_rate_per_s": {"ωB97M-V": -13.3, "PBE0-D3(BJ)": -11.3, "r²SCAN-D4": -10.2, "ωB97M(2)": -13.1, "CCSD(T)": -12.4}, "spread_across_methods_in_powers_of_ten": 3.1, "in_ωB97M-V": {"set_by": "the products' parting", "ΔH_kJ_per_mol": 345, "log10_of_the_prefactor_of_exp(−ΔH/RT)_per_s": 18.2}}, "400 °C": {"log10_of_the_rate_per_s": {"ωB97M-V": -8.6, "PBE0-D3(BJ)": -6.9, "r²SCAN-D4": -6.0, "ωB97M(2)": -8.4, "CCSD(T)": -7.8}, "spread_across_methods_in_powers_of_ten": 2.7, "in_ωB97M-V": {"set_by": "the products' parting", "ΔH_kJ_per_mol": 345, "log10_of_the_prefactor_of_exp(−ΔH/RT)_per_s": 18.1}}}, "species": [{"species": "AlMe2(SiH3)", "name": "dimethyl(silyl)aluminium", "formula": "C2H9AlSi", "spin": "singlet", "starts_relaxed": {"by the learned potential": 16, "by DFT, until clearly higher": 1}, "in_PBE0-D3(BJ)": {"bonds_to_the_centre": [{"ligand": "Me", "count": 2, "distances_Å": {"Al–C": 1.956}, "bond_order": 0.85, "relaxed_force_constant_N_per_m": 225, "ligand's_intrinsic_charge_e": -0.37}, {"ligand": "SiH3", "count": 1, "distances_Å": {"Al–Si": 2.464}, "bond_order": 0.93, "relaxed_force_constant_N_per_m": 127, "ligand's_intrinsic_charge_e": -0.18}], "angles_degrees": {"C–Al–C": [119], "C–Al–Si": [120, 121]}, "centre's_charge_e": {"intrinsic": 0.93, "Bader": 2.19}, "dipole_moment_D": 1.33, "highest_filled_level_eV": -7.12, "orbital_gap_eV": 5.72, "zero_point_energy_kJ_per_mol": 248.3, "entropy_at_298_K_J_per_mol_K": 387, "strongest_harmonic_infrared_bands_[cm⁻¹,km/mol]": [[740, 205], [862, 146], [938, 81], [2180, 94], [2188, 109]], "atoms_Å": "Al 0.000 0.000 0.000; C 1.196 0.590 -1.431; H 0.901 0.242 -2.422; H 2.223 0.256 -1.248; H 1.230 1.684 -1.460; C 0.444 0.426 1.857; H 0.525 1.509 1.995; H -0.285 0.051 2.576; H 1.422 0.011 2.122; Si -2.030 -1.277 -0.561; H -3.015 -1.371 0.554; H -1.679 -2.681 -0.936; H -2.753 -0.706 -1.735"}}, {"species": "AlMe(SiH3)", "name": "methyl(silyl)aluminium", "formula": "CH6AlSi", "spin": "doublet", "⟨S²⟩_in_ωB97M-V": 0.752, "starts_relaxed": {"by the learned potential": 16, "by DFT, until clearly higher": 2}, "in_PBE0-D3(BJ)": {"bonds_to_the_centre": [{"ligand": "Me", "count": 1, "distances_Å": {"Al–C": 1.966}, "bond_order": 0.89, "relaxed_force_constant_N_per_m": 210, "ligand's_intrinsic_charge_e": -0.36}, {"ligand": "SiH3", "count": 1, "distances_Å": {"Al–Si": 2.482}, "bond_order": 0.97, "relaxed_force_constant_N_per_m": 111, "ligand's_intrinsic_charge_e": -0.15}], "angles_degrees": {"C–Al–Si": [120]}, "centre's_charge_e": {"intrinsic": 0.51, "Bader": 1.36}, "centre's_intrinsic_spin_population": 0.82, "dipole_moment_D": 1.17, "highest_filled_level_eV": -5.2, "orbital_gap_eV": 3.05, "zero_point_energy_kJ_per_mol": 153.9, "entropy_at_298_K_J_per_mol_K": 346, "strongest_harmonic_infrared_bands_[cm⁻¹,km/mol]": [[621, 44], [846, 266], [933, 72], [2168, 106], [2186, 169]], "atoms_Å": "Al 0.000 0.000 0.000; C -1.657 0.367 -0.992; H -2.508 0.624 -0.361; H -1.487 1.192 -1.693; H -1.925 -0.509 -1.593; Si 2.062 -0.607 -1.242; H 1.897 -0.795 -2.714; H 2.649 -1.866 -0.698; H 3.083 0.463 -1.045"}}, {"species": "Me", "name": "methyl radical", "formula": "CH3", "smiles": "[CH3]", "spin": "doublet", "⟨S²⟩_in_ωB97M-V": 0.753}], "run_times": ["search over shapes, conformers and spins, with the learned potential OrbMol-v2, 3 runs (4 to 13 atoms): 14 to 43 s each on 4 vCPUs (AMD EPYC, Intel Xeon).", "PBE0-D3(BJ) relaxations and vibrations, in the DFT code, 3 runs (4 to 13 atoms): 14 to 125 s each on 4 vCPUs (AMD EPYC, Intel Xeon).", "single points in four functionals, with PBE0's charges and bond orders, in the DFT code, 3 runs (4 to 13 atoms): 15 to 74 s each on 4 vCPUs (AMD EPYC).", "CCSD(T) in a triple-zeta basis, and MP2 in a quadruple-zeta one, in the DFT code (13 atoms): 34 s on 16 vCPUs (AMD EPYC).", "CCSD(T) in a triple-zeta basis, and MP2 in a quadruple-zeta one, in the DFT code (9 atoms): 43 s on 8 vCPUs (AMD EPYC).", "CCSD(T) in a triple-zeta basis, and MP2 in a quadruple-zeta one, in the DFT code (4 atoms): 4 s on 4 vCPUs (AMD EPYC).", "PBE0-D3(BJ) single points of the two unrelaxed fragments, in the DFT code (9 atoms): 10 s on 4 vCPUs (AMD EPYC)."]}